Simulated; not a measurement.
{"formula": "Bi2WO6", "space_group": "P4_2/mnm", "property": "Seebeck coefficient against doping and temperature", "of": {"carriers": "holes"}, "method": {"name": "Boltzmann equation at a constant relaxation time, on r²SCAN's bands with spin–orbit coupling", "program": "The DFT code and BoltzTraP2 26.3.1", "known_error": "In our only tests with gaps over 1 eV in r²SCAN, on three oxides and TiCoSb, whose gaps reach 2.2 eV, it fell short of all 14 measured coefficients, typically by a third. Our checks add no k-points between the lines that a note describes, so a value can occasionally be off by several times what they show, above all where many bands cross near an edge, as in a supercell."}, "notes": ["Each mass is that of one parabolic band with as many holes and the same conductivity or Seebeck coefficient.", "The values without an axis are for grains of all orientations side by side.", "While one sign of carrier conducts, the coefficient depends on how the relaxation time changes with energy, and not on its length. The second set of values has scattering in proportion to the density of states, which in doped crystals missed measurements by more, nearly always falling short, and sometimes had the wrong sign.", "Doping only moves the Fermi level in the static crystal's bands, which is crude at 10²¹ per cm³. Phonon drag and polarons are left out, and whether the crystal can be so doped or so heated isn't calculated.", "The remaining notes are on the crystal's structure and ground state.", "The gap in r²SCAN is typically 20 to 30% too narrow, by our tests.", "With spin–orbit coupling a gap in r²SCAN is usually too narrow, so it needn't be nearer the real one than the gap without."], "caution": "The crystal's structure or ground state is in some doubt; see the notes after the results.", "values": {"net_doping_per_cm3": [1e+18, 1e+19, 1e+20, 1e+21], "seebeck_coefficient_microvolt_per_K": {"300 K": [465, 272, 118, 78], "600 K": [613, 417, 242, 132], "900 K": [714, 517, 327, 171]}, "seebeck_coefficient_with_scattering_by_density_of_states_microvolt_per_K": {"300 K": [402, 210, 52, -25], "600 K": [504, 307, 123, 2], "900 K": [584, 387, 196, 49]}, "seebeck_coefficient_by_axis_microvolt_per_K": {"a": {"300 K": [462, 270, 130, 111], "600 K": [662, 467, 298, 169], "900 K": [762, 566, 374, 199]}, "c": {"300 K": [466, 273, 116, 61], "600 K": [598, 402, 224, 112], "900 K": [694, 497, 307, 155]}}, "conductivity_over_relaxation_time_1e18_per_ohm_m_s": {"300 K": [0.055, 0.55, 4.8, 31], "600 K": [0.042, 0.41, 3.8, 26], "900 K": [0.03, 0.3, 2.9, 23]}, "conductivity_over_relaxation_time_by_axis_1e18_per_ohm_m_s": {"a": {"300 K": [0.016, 0.16, 1.3, 16], "600 K": [0.014, 0.14, 1.4, 14], "900 K": [0.013, 0.13, 1.3, 13]}, "c": {"300 K": [0.13, 1.3, 12, 61], "600 K": [0.097, 0.96, 8.6, 51], "900 K": [0.064, 0.63, 6.0, 43]}}, "undoped_seebeck_coefficient_microvolt_per_K": {"900 K": -81}, "undoped_seebeck_coefficient_with_scattering_by_density_of_states_microvolt_per_K": {"900 K": -197}, "undoped_seebeck_coefficient_by_axis_microvolt_per_K": {"a": {"900 K": -531}, "c": {"900 K": 535}}, "undoped_conductivity_over_relaxation_time_1e18_per_ohm_m_s": {"900 K": 0.0011}, "undoped_conductivity_over_relaxation_time_by_axis_1e18_per_ohm_m_s": {"a": {"900 K": 0.00092}, "c": {"900 K": 0.0013}}, "undoped_carriers_of_each_sign_per_cm3": {"900 K": 1.6e+16}, "fermi_level_below_the_valence_band_top_eV": {"300 K": [-0.07, -0.01, 0.08, 0.23], "600 K": [-0.22, -0.1, 0.03, 0.2], "900 K": [-0.42, -0.24, -0.05, 0.15]}, "conductivity_mass_in_electron_masses": {"300 K": [0.51, 0.52, 0.58, 0.91], "600 K": [0.68, 0.68, 0.74, 1.1], "900 K": [0.94, 0.94, 0.98, 1.2]}, "seebeck_mass_in_electron_masses": {"300 K": [0.8, 0.82, 0.95, 2.7], "600 K": [1.3, 1.3, 1.5, 2.6], "900 K": [1.8, 1.9, 2.0, 2.5]}, "highest_power_factor_over_relaxation_time_1e10_W_per_m_K2_s": {"300 K": 19, "600 K": 46, "900 K": 66}, "doping_at_that_power_factor_per_cm3": {"300 K": 1e+21, "600 K": 1e+21, "900 K": 1e+21}, "seebeck_coefficient_at_that_power_factor_microvolt_per_K": {"300 K": 78, "600 K": 132, "900 K": 171}, "with_a_coefficient_of_at_least_100_microvolt_per_K": {"highest_power_factor_over_relaxation_time_1e10_W_per_m_K2_s": {"300 K": 7.6}, "doping_at_that_power_factor_per_cm3": {"300 K": 2e+20}, "seebeck_coefficient_at_that_power_factor_microvolt_per_K": {"300 K": 101}}, "gap_of_these_bands_eV": 1.45}, "structure": {"cell": {"a": 5.035, "c": 10.352}, "sites": [["Bi", "4e", 0, 0, 0.3363], ["W", "2a", 0, 0, 0], ["O", "4f", 0.2751, 0.2751, 0], ["O", "8j", 0.3189, 0.3189, 0.363]], "relaxed_in": "r²SCAN", "starting_structure": "a calculated one from the Alexandria database"}, "ground_state": {"method": "r²SCAN", "program": "dft", "energy_above_hull_meV_per_atom": 128, "magnetic_order": "none"}, "notes_on_the_results": {"notes": ["The bands have a gap of 1.45 eV, against a gap of 1.77 eV without spin–orbit coupling.", "Within 0.3 eV of their top, the valence bands have maxima at Γ (one valley), at R (2 valleys, 0.17 eV lower), at R (2 valleys, 0.18 eV lower) and at Γ (one valley, 0.26 eV lower). Valleys with a barrier of under 15 meV between them count as one. Where two bands cross, the interpolation can make the crossing look like a valley.", "The sums count the calculated bands' states within 1.2 eV of the band edges, with BoltzTraP2's limit on the Fermi function's argument (fd._FD_XMAX) set to 60. For the second set, our script finds the mean squared velocity at each energy in bins of 0.005 meV, on up to eight randomly shifted k-meshes.", "BoltzTraP2 interpolated the bands from 882 k-points that symmetry leaves distinct, and misses further points near the edges by about 1 meV. The crystal's lattice planes lie up to 10.4 Å apart, so each k-point near a band edge was put on a line of 16 across the zone, at right angles to those planes. As a check, the sums were repeated with lines of half as many, and with a Fourier series that is smoother from one line to the next, each time with other random shifts. That changes the given tables of Seebeck coefficients and conductivities by 3% or less, with a coefficient's size taken as at least 86 μV/K and at most 500.", "The undoped values hang on the gap, and the coefficient above all on the assumption that electrons and holes have the same relaxation time. At 900 K they hold only for a perfect crystal, since a real one's defects can outnumber so few carriers. At 300 and 600 K so few carriers cross the gap that they aren't given.", "The highest power factor is sought among the dopings of 10¹⁷ to 10²¹ per cm³ that give the coefficient the carriers' own sign, and leave the Fermi level within 0.5 eV of the gap. At 300, 600 and 900 K it is still rising at one of those limits. At 300 K its coefficient is under 100 μV/K in size, so the carriers' own conduction of heat would leave a poor thermoelectric.", "The remaining notes are on the crystal's structure and ground state.", "The crystal lies 128 meV per atom above another structure of this formula, a measured one (COD 2108252) in space group Pca2_1."]}, "run_times": {"this_property": ["r²SCAN+SOC single point with band energies, 3 runs (18 atoms, 75 k-points): from 23 s (bands at 26 k-points) to 83 s (bands at 81 k-points) on 16 vCPUs (Intel Xeon), summing to 2.7 min.", "r²SCAN+SOC single point with band energies, 3 runs (18 atoms, 75 k-points, bands at 237 k-points): 1.8 to 2.7 min each on 16 vCPUs (Intel Xeon), summing to 6.9 min.", "BoltzTraP2, band interpolation and Boltzmann transport, 3 runs (18 atoms, 9 bands): from 12 s to 24 s (both of those: 882 irreducible k-points) on 4 vCPUs (AMD EPYC), summing to 52 s.", "BoltzTraP2, band interpolation and search for valleys (18 atoms, 9 bands, 177 irreducible k-points): 2 s on 4 vCPUs (AMD EPYC).", "Together these used 2.6 vCPU-hours."]}}